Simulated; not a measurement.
{"formula": "Zr11Rh4In9", "space_group": "Cmmm", "property": "Bader charges", "method": {"name": "r²SCAN, with Bader's analysis of the density", "program": "our DFT code", "known_error": "In our tests on over 100 crystals, our DFT code's and VASP's mean charges of an element differed by 0.01 e in the median, and by about 0.3 e at most, in perchlorates, where our DFT code's match a calculation with all the electrons."}, "notes": ["Sites are numbered by element in the order of the structure's list, and are given only where an element's atoms differ by 0.05 e or more.", "A Bader charge is not an oxidation state: in a salt it's usually smaller, and in an alloy it also counts how the atoms share the space.", "Our own script averages the atoms' charges, and gives any maximum of the density on a bond between two like atoms of a non-metal or metalloid to those atoms.", "Electrons between the atoms, as in an electride, count as an atom's unless the density has a maximum there."], "caution": "The crystal's structure or ground state is in some doubt; see the notes after the results.", "structure": {"cell": {"a": 14.079, "b": 20.944, "c": 3.381}, "sites": [["Zr", "2a", 0, 0, 0], ["Zr", "4g", 0.3152, 0, 0], ["Zr", "4i", 0, 0.1529, 0], ["Zr", "4i", 0, 0.3757, 0], ["Zr", "8p", 0.2411, 0.1738, 0], ["Rh", "8q", 0.1532, 0.397, 0.5], ["In", "2c", 0.5, 0, 0.5], ["In", "8q", 0.1043, 0.2603, 0.5], ["In", "8q", 0.1462, 0.0718, 0.5]], "relaxed_in": "r²SCAN", "starting_structure": "a calculated one from the Alexandria database"}, "values": {"mean_charges_e": {"Zr": 1.23, "Rh": -1.76, "In": -0.73}, "charges_of_unlike_sites_e": {"Zr1": 0.83, "Zr2": 1.54, "Zr3": 0.88, "Zr4": 1.54, "Zr5": 1.21, "In1": -0.49, "In2": -0.77, "In3": -0.75}, "mean_basin_volumes_Å3": {"Zr": 16.7, "Rh": 22.8, "In": 24.9}}, "ground_state": {"method": "r²SCAN", "program": "our DFT code", "energy_above_hull_meV_per_atom": 28, "magnetic_order": "ferromagnetic", "kind_of_order_is_decided_in_this_method": false}, "notes_on_the_results": {"notes": ["The remaining notes are on the crystal's structure and ground state.", "The magnetic order is undecided, since a rougher run with opposed spins, which are slight within the atomic spheres, ended near or below parallel spins and wasn't followed up. DFT often gives a metal weak moments that the real one lacks, so this one's may not be real."]}, "run_times": {"this_property": ["Our DFT code, r²SCAN single point with Bader charges (24 atoms, 192 k-points, spin-polarised): 3.7 min on 16 vCPUs (Intel Xeon)."]}}